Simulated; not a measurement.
{"formula": "C6H12N2O6P2Zn2", "space_group": "P2_1/c", "property": "band gap under pressure", "method": {"name": "r²SCAN+rVV10, from cells of slightly less and more volume with the shape and atoms relaxed, at 0 K", "program": "dft", "known_error": "In our tests of r²SCAN on nine mostly stiff crystals without moments, the gap's dE/d ln V was on average 1.0 eV from the measured one and its dE/dP 7 meV per GPa, though a soft crystal's error per GPa can be many times that."}, "notes": ["The remaining notes are on the crystal's structure and ground state.", "The gap in r²SCAN+rVV10 is typically 20 to 30% too narrow, by our tests."], "caution": "Some of these results are doubtful; see the notes after them.", "structure": {"cell": {"a": 6.105, "b": 10.588, "c": 9.44, "beta": 118.27}, "sites": [["N", "4e", 0.0878, 0.1246, 0.0669], ["H", "4e", 0.0075, 0.2098, 0.6536], ["H", "4e", 0.0737, 0.6079, 0.6847], ["H", "4e", 0.099, 0.7082, 0.0567], ["H", "4e", 0.1254, 0.5946, 0.3152], ["H", "4e", 0.2552, 0.1217, 0.9162], ["H", "4e", 0.298, 0.5942, 0.5286], ["Zn", "4e", 0.4321, 0.1055, 0.2741], ["C", "4e", 0.0544, 0.2361, 0.5595], ["C", "4e", 0.0975, 0.0782, 0.9218], ["C", "4e", 0.1239, 0.5636, 0.4248], ["P", "4e", 0.3407, 0.1556, 0.5955], ["O", "4e", 0.3328, 0.1387, 0.4339], ["O", "4e", 0.3415, 0.0304, 0.6771], ["O", "4e", 0.4499, 0.7443, 0.792]], "relaxed_in": "r²SCAN+rVV10", "starting_structure": "a measured one from the Crystallography Open Database"}, "values": {"gap_slope_with_pressure_meV_per_GPa": 124, "gap_slope_with_log_volume_eV": -2.8, "least_direct_gap_slope_with_log_volume_eV": -2.58, "hydrostatic_bulk_modulus_GPa": 22.6}, "ground_state": {"method": "r²SCAN+rVV10", "program": "dft", "energy_above_hull_meV_per_atom": 124, "band_gap_eV": 5.77, "magnetic_order": "none"}, "notes_on_the_results": {"notes": ["With 2% less and more volume (steps of 0.02 in ln V), and the shape and atoms relaxed, the pressure changes by +0.48 and −0.42 GPa, which is a bulk modulus of 22.6 GPa. Each 1% of volume changes a by 0.77%, b by 0.19% and c by 0.17%, and the angles too.", "The r²SCAN+rVV10 gap changes by +54 meV when squeezed and by −57 meV when stretched, so dE/d ln V is −2.80 eV and dE/dP is 123.9 meV per GPa.", "The least direct gap changes by +52 meV when squeezed and by −51 meV when stretched, so its dE/d ln V is −2.58 eV and its dE/dP is 114.1 meV per GPa.", "In this method a strain lowers the structure's energy, so it is mechanically unstable, and these results are for it with its symmetry kept."]}, "run_times": {"this_property": ["r²SCAN+rVV10 relaxation in a fixed cell, 9 runs (60 atoms, 72 k-points): from 32 s (4 steps) to 68 s (7 steps) on 16 vCPUs (AMD EPYC), summing to 7.4 min.", "r²SCAN+rVV10 single point with band energies, 3 runs (60 atoms, 20 k-points): from 17 s (bands at 43 k-points) to 26 s (bands at 76 k-points) on 16 vCPUs (AMD EPYC), summing to 69 s.", "Together these used 2.3 vCPU-hours."]}}